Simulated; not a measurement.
{"formula": "Sc2Ge2O7", "space_group": "C2/m", "property": "point defect", "of": {"defect": "interstitial Ge"}, "method": {"name": "r²SCAN supercell at one k-point, searched from several starting structures in PBEsol, corrected for its size, and set against HSE06's band edges", "program": "VASP 6.6.1, with our DFT code for the band edges and the permittivity, and pydefect 0.10.1 for the correction", "known_error": "This sort of defect wasn't checked systematically, but donors' levels deeper than 0.1 eV were 0.4 eV from measured ones on average, and anion vacancies' 0.6 eV; formation energies were 0.5 eV off for Schottky and Frenkel pairs, nearly all in halides, and a like calculation of neutral oxygen vacancies was 0.8 eV off."}, "notes": ["Charges from +4 to −4 were calculated, in a supercell of 66 atoms whose images lie 9.8 Å apart. There, at one mean-value k-point, away from Γ, VASP relaxed 30 defect structures with PBEsol, and then, with r²SCAN, the best at each charge that the defect held. A relaxation stops, often at its first step in the second functional, once it is predicted to gain under 4 meV more in the first or 8 meV in the second, and that gain is counted. One that runs out of steps may have up to 50 meV left. The size correction (after Kumagai and Oba) uses a static permittivity of 12 to 43 by axis.", "Each charge's spin was chosen in PBEsol, at a k-point that splits degenerate levels, so a higher one may be the true one. Only its likeliest places were calculated, so a lower one may have been missed. Only the nearest neighbours are listed, so longer bonds may be left out.", "The remaining notes are on the crystal's structure and ground state.", "The gap in r²SCAN is typically 20 to 30% too narrow, by our tests."], "caution": "Some of these results are doubtful; see the notes after them.", "values": {"stable_charges": null, "transition_levels": null, "formation_energy_with_fermi_level_at_valence_band_top_eV": null, "formation_energy_with_fermi_level_in_mid_gap_eV": null}, "structure": {"cell": {"a": 6.569, "b": 8.696, "c": 4.921, "beta": 102.68}, "sites": [["Sc", "4g", 0, 0.3093, 0], ["Ge", "4i", 0.2369, 0, 0.4039], ["O", "2c", 0, 0, 0.5], ["O", "4i", 0.4128, 0, 0.7296], ["O", "8j", 0.2382, 0.1669, 0.2046]], "relaxed_in": "r²SCAN", "starting_structure": "a calculated one from the Open Quantum Materials Database"}, "ground_state": {"method": "r²SCAN", "program": "our DFT code", "energy_above_hull_meV_per_atom": 11, "magnetic_order": "none"}, "notes_on_the_results": {"notes": ["The perfect crystal gains by a distortion that a defect or a carrier set off in another calculation, so it is probably unstable at 0 K, and these numbers are for the undistorted form.", "The band edges are HSE06's, by our DFT code, 6.3 eV apart. Aligned by the mean electrostatic potential, HSE06's valence-band top lies 0.78 eV below r²SCAN's, and its conduction-band bottom 0.45 eV above r²SCAN's, whose gap is 5.11 eV with the supercell's settings. Unless it is said below, a deep level stays put while those edges move, so its depth changes by that edge's shift.", "The defect's levels aren't settled, since at a charge of +2, 0, −2, −3 and −4 the whole cell rearranged. Started from the same rearrangement, the perfect supercell gains nothing that matters in PBEsol, so the rearrangement is the defect's own, and reaches too far for this cell.", "The study goes on without counting those runs of the defect, so none of the numbers below is settled. That leaves no calculated state at a charge of −3, though one there may be stable. It may lie far lower, so any formation energy below may be far too high, and any charge beyond those that were calculated is a guess. As the Fermi level rises through the gap, the defect's charge goes from +4 to +2, then −1, then −2, then −4. (+4/+2) lies 3.43 eV above the valence-band top and 2.91 eV below the conduction-band bottom. It takes more than one electron at once (negative U), and there the charge +3 lies 0.62 eV higher. (+2/−1) lies 4.25 eV above the valence-band top and 2.08 eV below the conduction-band bottom. It takes more than one electron at once (negative U), and there the charge +1 lies 0.15 eV higher and 0 lies 0.59 eV higher. (−1/−2) lies 4.47 eV above the valence-band top and 1.87 eV below the conduction-band bottom. (−2/−4) isn't settled: at a charge of −3, a state that holds its hole may be missing. Whatever that state's energy, the charges −2 and −4 cross 4.90 eV above the valence-band top and 1.44 eV below the conduction-band bottom. The charge of −2 may not be stable at all, since the state at a charge of −3 may lie lower.", "At a charge of +2, it has 3 O at 1.86 to 2.12 Å. At a charge of +4, it has 5 O at 1.82 to 1.92 Å, and 5 O atoms have moved 0.6 to 0.7 Å off their sites. At a charge of −1, with one unpaired electron and 42% of the atoms' spin on one Ge, it has 1 O at 1.85 Å, and 2 O atoms have moved 1.1 to 1.3 Å away from it. At a charge of −2, it has 1 O at 1.88 Å, and 2 O atoms have moved 1.1 to 1.3 Å away from it. At a charge of −4, it has 3 Ge at 2.28 to 2.76 Å, 1 O at 2.70 Å and 4 Sc at 2.74 to 3.13 Å, and one O atom has moved 1.5 Å away from it.", "Formation energy, not settled: 2.08 eV with the Fermi level in mid-gap (−10.58 eV at the valence-band top and −2.05 eV at the conduction-band bottom), under the conditions of growth that favour the defect most, with a chemical potential, counted from the element at 0 K, of 0.00 eV for Ge, in equilibrium with elemental Ge. Under the conditions that favour it least, it costs 3.25 eV more. Where the energy is below zero, the defect would form until it had moved the Fermi level. These energies put the crystal 3 meV per atom above its competing phases of other formulas, which is within the functional's error, so it is taken as level with them, which narrows the chemical potentials' range or fixes them.", "At a charge of +1 the defect can capture a hole from the valence-band top, which frees 4.40 eV. Its luminescence isn't settled, since its levels aren't, so these numbers are only for information. The atoms then move, by 4.6 amu^½ Å in mass-weighted distance, and give 1.39 eV to phonons, so the emission peaks at 3.02 eV. Of that relaxation, 0.43 eV is the correction for the cell's size, mostly for the ions' polarisation beyond it. The motion and its forces are only those within the cell. By the forces that set off that motion, the phonons' mean energy is 49 meV, and so the Huang–Rhys factor is 28. That makes the band 0.61 eV wide at half its height in the cold, and 0.71 eV at 300 K. The two states' parabolas cross 1.6 eV up, which is the classical barrier to capture without light. Any error in HSE06's gap passes into these energies. This capture is at the level (+2/+1), 4.40 eV above the valence-band top and 1.93 eV below the conduction-band bottom. That isn't among the levels above, since the state at a charge of +1 misses being stable by 0.15 eV where it comes nearest. In that state, with one unpaired electron and 73% of the atoms' spin on one Ge and two Sc, it has 2 O at 1.89 to 1.97 Å.", "At a charge of +2, 0, −2, −3 and −4 at least one starting structure didn't settle, or rearranged the whole cell, and is left out.", "These further numbers aren't settled. States at a charge of +2, 0, −2, −3 and −4 aren't counted, since the whole cell rearranged. If they are counted, then by r²SCAN's own states, at +4, +3, +2, +1, 0, −1, −2, −3 and −4, (+4/+2) lies 3.09 eV above the valence-band top, (+2/0) lies 2.43 eV below the conduction-band bottom, (0/−2) lies 1.75 eV below the conduction-band bottom, the metastable (−3/−4) lies 1.11 eV below the conduction-band bottom, (−2/−4) lies 1.04 eV below the conduction-band bottom and the uncounted state at a charge of −3 misses being stable by 0.08 eV. The formation energy in mid-gap is then 1.94 eV, under the conditions of growth that favour the defect most.", "The remaining notes are on the crystal's structure and ground state.", "The crystal lies 11 meV per atom above another structure of this formula, one from the Materials Project in space group Fd-3m."]}, "run_times": {"this_property": ["Our DFT code, r²SCAN single point (11 atoms, 80 k-points): 5 s on 4 vCPUs (AMD EPYC).", "Our DFT code, HSE06 single point with band energies (11 atoms, 48 k-points, bands at 2 k-points): 27 s on 16 vCPUs (AMD EPYC).", "Our DFT code, r²SCAN single point with band energies (11 atoms, 144 k-points, bands at 4 k-points): 7 s on 4 vCPUs (AMD EPYC).", "Our DFT code, r²SCAN DFPT Γ-point phonons, permittivity and Born charges with their ground state (11 atoms, 80 k-points, further k-points of its own for the field's response): 20 s on 16 vCPUs (AMD EPYC).", "pydefect, finite-size charge corrections, 39 runs: 2 to 3 s each on 4 vCPUs, summing to 90 s.", "Its runs, timed or not, include those on the perfect crystal, and any on an element, but not those behind its hull of competing phases."]}}